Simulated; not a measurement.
{"property": "capture of carriers at a defect's level", "host": "Hf₀.₅Zr₀.₅O₂ in hafnia's polar orthorhombic form, with Hf and Zr in alternate (001) planes", "formula": "HfZrO4", "space_group": "Pc", "defect": "Cu on a site of Hf", "symbol": "Cu_Hf", "level": "(0/-1)", "series": ["Capture at the levels of Cu_Hf in Hf₀.₅Zr₀.₅O₂ in hafnia's polar orthorhombic form, with Hf and Zr in alternate (001) planes", "Capture at the (0/-1) level of Cu_Hf in Hf₀.₅Zr₀.₅O₂ in hafnia's polar orthorhombic form, with Hf and Zr in alternate (001) planes, alone and with a neighbouring defect", "Capture at the (0/-1) level of defects on a site of Hf in Hf₀.₅Zr₀.₅O₂ in hafnia's polar orthorhombic form, with Hf and Zr in alternate (001) planes", "Capture at the (0/-1) level of Cu on a cation's site, in several hosts"], "method": "Every value is calculated by DFT, and not measured, in our plane-wave PAW DFT code. Each is under its method's name: the screened hybrid HSE06; DD-r²SCAN, which is r²SCAN with a share of 1/ε∞ = 0.205 of unscreened exact exchange; the middle-range hybrid HISS; or plain r²SCAN, whose gap is too narrow. The cell has 144 sites, on r²SCAN's lattice, with one mean-value k-point and smooth cutoffs centred on 510 eV (HSE06 and HISS) and 540 eV (DD-r²SCAN and r²SCAN). Each charge's start came from a search of many sites, shapes and spins in r²SCAN and HSE06. HSE06 relaxed those starts. To find two states that a downhill path joins, one charge's structure is then given the other charge and relaxed. Each method relaxed both states at those spins, and followed each along the line through the minima, with closed shells kept unpolarised. Lower electronic states were searched for at both minima's structures, and not at the other points. The points take a looser SCF tolerance than the default, which moved a test's energy by under 0.2 meV. Where the carrier leaves its orbital on the defect, the difference of the two curves is extended as a straight line. Levels have Kumagai and Oba's correction (Phys. Rev. B 89, 195205), and count from that method's own band edges. The ions beyond the cell are added, as a second vibration that a point charge displaces, to the relaxation energies, Huang–Rhys factors, light, barriers and cross-sections. Cross-sections follow Alkauskas, Yan and Van de Walle (Phys. Rev. B 90, 075202), on each method's anharmonic curves. All take HSE06's electron–phonon coupling with the bands within 26 meV of the edge, uncorrected for the cell's charge, and a point charge's Sommerfeld factor at HSE06's harmonic mean mass. That analysis is by our own code. There is no spin–orbit coupling, dispersion term, vibrational entropy or narrowing of the gap by vibrations.", "lab_check": {"result": "This kind missed most of the marks that were set before it was compared with measurements. Only its levels passed. The figures are HSE06's, mostly for Si, Ge and GaN, and no gate oxide or silicon nitride was checked.", "levels": "Passed in HSE06 and DD-r²SCAN, and missed in the other two. 55 of 57 were found, and missed by 0.13 eV on average (10% of the gap), and by up to 0.67. DD-r²SCAN's missed by 0.13, HISS's by 0.18 and r²SCAN's by 0.28. Differences within a host missed by 0.14 eV, which is 90% of their mean size, though those over 0.2 eV had the right sign in 93% of pairs. The only three in oxides (Ga₂O₃ and ZnO) were all about 0.4 eV too shallow (34 to 71% of their depth). HSE06's gaps of GaN and AlN are 8% too narrow, and the other hybrids' 5 to 16% too wide. Oxides' gaps may be further off.", "relaxation_energies": "Missed. 20 were too large by 0.17 eV on average (53% of the measured mean), as an offset and not a factor, and the other hybrids' were larger still. In GaN about 0.07 eV of that comes from how the measured ones are defined. Changes within a host were good to 28%, and those over 0.1 eV had the right sign in 96% of pairs. Ten phonon energies were 37% too low, largely as they leave out the ions beyond the cell.", "light": "Missed. All 16 energies were too low, by 0.45 eV on average (17%; DD-r²SCAN's missed by 12% and HISS's by 11%) and by up to 1.3 in ZnO, though changes over 0.2 eV within a host all had the right sign. Ten widths in GaN were within 11% on average, but their order was unreliable.", "cross_sections": "Missed badly. 30 of 44 got a value. The 16 that release under three times their relaxation energy were off by a median factor of 10, and by up to 10⁵. The other 14 were off by a median factor of about 6,000, and by up to 10¹⁰ or more, nearly all too low, as were all 7 at attractive centres.", "barriers": "Missed. The cross-sections' own had a value for only 11, which missed by 0.02 eV on average, or as much as their size. Of the 16 classical barriers on the curves, 8 were under 0.1 eV, and the rest were 0.12 to 2.3 eV. So a high barrier or a small cross-section here doesn't show that the real capture is slow."}, "known_error": "A random sample, of 69 levels of 25 defects, was repeated in HSE06 in a cell about twice as large, at one k-point. In gaps over 2 eV the levels moved by 0.3% of the gap on average, the relaxation energies by 1.5% of their mean and the barriers by 5% of theirs. In narrower gaps those were 1.3%, 7% and 27%, the last mostly in a few cases. Cross-sections typically moved under twofold, but at worst by over 10⁵ (in Ge). By the later, fuller set of those repeats, about one in nine distances between the minima, and one in seven Huang–Rhys factors, moved by 10% or more. Searching 26 crossings in all coordinates changed their barriers by about 20% of their mean, and lowered 5 by over 0.1 eV. In a small cell, VASP's HSE06 repeated 172 sums of the two relaxation energies to 0.3% of their mean in the wider gaps, and to 0.5% in the narrower. In one more it ended in another electronic state, and was 55% higher. A barrier that rests on an extended curve is rough. Searching 47 defects again, with three times the random moves, found a state that was over 0.1 eV lower at 5 of their 154 stable charges (3%), all in oxides.", "definitions": "Q is the mass-weighted distance along the straight line from the higher charge's minimum (x = 0) to the lower's (x = 1). A charge's relaxation energy is its energy at the other's structure above its own minimum. Its phonon energy is from the cell's curvature along Q about that minimum, and its Huang–Rhys factor counts the phonons in its relaxation. A barrier on the curves is the least classical energy at which the two states meet, with the carrier at its band's edge. Tunnelling or a crossing off the line can make a real activation energy far lower, and a repulsive centre's field adds to it. Marcus's is (released − λ)²/4λ, for the mean relaxation energy λ, where the two are within twofold. A capture is inverted if it releases more than the final charge's relaxation energy. Light's energies are vertical ones, between the level and that band's edge. They're given where they lie in the gap and both charges keep the carrier on the defect, and don't show that it glows. A width is at half height, for a Gaussian. It takes one vibration along the line for all those in the cell, and so is narrower than they would give wherever soft and stiff ones both take part. A cross-section is for direct capture by many phonons alone, into one final structure, and is the coefficient over √(3kT/m), with the density-of-states mass. It leaves out capture through excited or hydrogen-like states, other vibrations, Auger capture and light, so a real one can be far larger. The carrier is taken to be in its band, though many oxides trap holes by themselves. A host's atom between the sites, with an empty site beside it, has sometimes just swung aside by about 1 Å, with its bonds whole. A small v is a vacancy.", "notes_with_values_in_HSE06_unless_they_name_another_method": ["In this host HSE06 traps a hole with no defect, about 0.35 eV from its band's edge. So a defect binds one only by as much as its level is deeper than that.", "Some of these results are doubtful; see the notes after them."], "band_gap_eV": {"HSE06": 5.62, "DD-r²SCAN": 6.33, "HISS": 6.49, "r²SCAN": 4.47}, "level_above_valence_band_eV": {"HSE06": 1.04, "DD-r²SCAN": 1.49, "HISS": 1.61, "r²SCAN": 0.35}, "distance_between_the_minima_u½Å": {"HSE06": 3.25, "DD-r²SCAN": 3.35, "HISS": 3.5, "r²SCAN": 2.72}, "longest_move_of_an_atom_Å": {"HSE06": 0.21, "DD-r²SCAN": 0.21, "HISS": 0.24, "r²SCAN": 0.17}, "part_of_each_relaxation_energy_from_ions_beyond_the_cell_eV": 0.29, "states": [{"charge": 0, "net_spin_μB": 3, "structure_in_HSE06": "One Cu lies 0.35 Å from a 7-fold site of Hf, with 6 O at 1.96 to 2.16 Å.", "relaxation_is_a_rough_one_from_an_extended_curve_in": "r²SCAN", "relaxation_energy_eV": {"HSE06": 1.11, "DD-r²SCAN": 1.24, "HISS": 1.35, "r²SCAN": 0.83}, "phonon_energy_meV": {"HSE06": 27, "DD-r²SCAN": 27, "HISS": 27, "r²SCAN": 26}, "Huang_Rhys_factor": {"HSE06": 35.0, "DD-r²SCAN": 39.0, "HISS": 43.0, "r²SCAN": 25.0}}, {"charge": -1, "net_spin_μB": 2, "structure_in_HSE06": "One Cu lies 0.32 Å from a 7-fold site of Hf, with 6 O at 1.92 to 2.45 Å.", "relaxation_energy_eV": {"HSE06": 1.17, "DD-r²SCAN": 1.23, "HISS": 1.23, "r²SCAN": 1.01}, "phonon_energy_meV": {"HSE06": 29, "DD-r²SCAN": 29, "HISS": 28, "r²SCAN": 31}, "Huang_Rhys_factor": {"HSE06": 34.0, "DD-r²SCAN": 36.0, "HISS": 37.0, "r²SCAN": 27.0}}], "electron_capture": {"reaction": "Cu_Hf(0) + e⁻ → Cu_Hf(-1)", "centre": "neutral", "energy_released_eV": {"HSE06": 4.57, "DD-r²SCAN": 4.84, "HISS": 4.88, "r²SCAN": 4.11}, "barrier_rests_on_an_extended_curve_in": "HSE06, DD-r²SCAN, HISS and r²SCAN", "barrier_on_the_curves_eV": {"HSE06": "over 2.5", "DD-r²SCAN": "over 2.5", "HISS": "over 2.5", "r²SCAN": "over 2.5"}, "Marcus's_barrier_eV": {"HSE06": "over 2.5", "DD-r²SCAN": "over 2.5", "HISS": 2.49, "r²SCAN": "over 2.5"}, "emitted_light_eV": {"HSE06": 3.41, "DD-r²SCAN": 3.61, "HISS": 3.65, "r²SCAN": 3.1}, "its_width_at_0_K_eV": {"HSE06": 0.49, "DD-r²SCAN": 0.49, "HISS": 0.46, "r²SCAN": 0.49}, "absorbed_light_that_frees_the_carrier_eV": {"DD-r²SCAN": 6.08, "HISS": 6.23}, "doubts_on_the_cross_section": "In HSE06 the capture releases over three times its relaxation energy, where one vibration gives far too little, and other routes usually take over.", "direct_multiphonon_cross_section_at_300_K_cm²": {"HSE06": "under 1e-24", "DD-r²SCAN": "under 1e-24", "HISS": "under 1e-24", "r²SCAN": "under 1e-24"}, "in_HSE06": {"coupling_eV_per_u½Å": 0.007, "coupling_taken_at": "Cu_Hf(-1)", "Sommerfeld_factor_at_300_K": 1.0}}, "hole_capture": {"reaction": "Cu_Hf(-1) + h⁺ → Cu_Hf(0)", "centre": "attractive", "energy_released_eV": {"HSE06": 1.04, "DD-r²SCAN": 1.49, "HISS": 1.61, "r²SCAN": 0.35}, "barrier_rests_on_an_extended_curve_in": "DD-r²SCAN, HISS and r²SCAN", "barrier_on_the_curves_eV": {"HSE06": 0.0, "DD-r²SCAN": 0.02, "HISS": 0.01, "r²SCAN": 0.08}, "Marcus's_barrier_eV": {"HSE06": 0.0, "DD-r²SCAN": 0.01, "HISS": 0.02, "r²SCAN": 0.09}, "emitted_light_eV": {"DD-r²SCAN": 0.25, "HISS": 0.26}, "absorbed_light_that_frees_the_carrier_eV": {"HSE06": 2.21, "DD-r²SCAN": 2.72, "HISS": 2.85, "r²SCAN": 1.36}, "doubts_on_the_cross_section": "A value over 1.7e-14 cm² passes what s-wave scattering allows at 300 K, so it only shows that the capture is very fast.", "direct_multiphonon_cross_section_at_300_K_cm²": {"HSE06": 1.4e-13, "DD-r²SCAN": 9.2e-14, "HISS": 9.7e-14, "r²SCAN": 6e-15}, "its_range_among_the_hybrids_in_decades": 0.2, "in_HSE06": {"coupling_eV_per_u½Å": 0.02, "coupling_taken_at": "Cu_Hf(0)", "Sommerfeld_factor_at_300_K": 9.0, "coefficient_at_300_K_cm³_per_s": 1e-06, "cross_section_cm²": {"150 K": 3.1e-13, "450 K": 8e-14}, "its_activation_energy_near_300_K_eV": -0.03}}, "agreement_between_methods": {"the_level_lies": {"in the gap's lower half": "HSE06, DD-r²SCAN, HISS and r²SCAN"}, "the_lower_barrier_on_the_curves_is": {"the hole's": "HSE06, DD-r²SCAN, HISS and r²SCAN"}, "the_electron's_capture_is": {"inverted": "HSE06, DD-r²SCAN, HISS and r²SCAN"}, "the_hole's_capture_is": {"not inverted": "HSE06 and r²SCAN", "inverted": "DD-r²SCAN and HISS"}, "range_of_λ_among_the_hybrids_as_percent_of_its_mean": 13}, "atoms_in_HSE06": {"orbital_that_takes_the_carrier": "By Löwdin's projections at x = 0.5 and one k-point, which can make like atoms differ, it has 72% on O4 (mostly p) and 6% on O7 (mostly p), and 2% on the half of the atoms that is furthest from the defect.", "bonds_and_near_distances_that_change_most_Å_from_0_to_-1": ["O6–Cu1 2.163 → 2.449", "O4–Hf1 2.364 → 2.131", "Zr1–O4 2.371 → 2.147", "Zr1–O8 2.208 → 2.343", "O2–Cu1 1.972 → 2.083", "O9–Hf1 2.058 → 2.140"], "columns": "atom | place at x = 0, in Å from the defect's middle | move to x = 1, in Å | moments at x = 0 and 1, in μB | Bader charges likewise", "nearest_atoms": ["Cu1 | 0.00 0.00 0.00 | -0.11 -0.18 -0.01 | 1.05 1.04 | 1.51 1.50", "O1 | 0.29 -1.01 1.65 | 0.00 -0.02 0.02 | 0.20 0.24 | -1.23 -1.20", "O2 | 1.05 1.31 1.04 | -0.04 -0.04 -0.04 | 0.18 0.13 | -1.26 -1.29", "O3 | 1.47 -1.01 -0.91 | -0.01 0.00 -0.02 | 0.19 0.15 | -1.25 -1.28", "O4 | -1.06 -1.48 -0.91 | -0.04 -0.17 0.01 | 0.91 0.15 | -0.77 -1.27", "O5 | -1.54 0.97 0.94 | -0.05 -0.05 0.01 | 0.13 0.12 | -1.28 -1.30", "O6 | 0.80 1.35 -1.48 | 0.08 0.08 -0.08 | 0.10 0.04 | -1.32 -1.35", "O7 | -3.69 -1.04 -0.97 | -0.09 0.02 0.01 | 0.05 0.00 | -1.36 -1.38", "Zr1 | -0.54 -2.72 -2.86 | -0.02 0.08 0.14 | 0.01 0.01 | 2.73 2.74", "Hf1 | -2.93 -2.73 -0.18 | 0.08 0.07 -0.03 | 0.00 0.01 | 2.77 2.77", "O8 | 1.02 -3.70 -4.07 | 0.02 0.00 0.01 | 0.00 0.00 | -1.39 -1.39", "O9 | -4.25 -3.73 1.04 | 0.01 0.02 -0.01 | 0.00 0.00 | -1.38 -1.39"]}, "curves_in_HSE06": {"columns": "x | Q in u½Å | the cell's energy in eV above its own minimum, of Cu_Hf(0) | of Cu_Hf(-1). Brackets mark a point that the curve leaves out, as one charge's electrons are changing their state there or before it, and a dash one that wasn't obtained.", "points": ["-1.60 | -5.20 | 2.635 | –", "-1.21 | -3.92 | 1.423 | –", "-0.81 | -2.63 | 0.613 | (2.264)", "-0.40 | -1.29 | 0.144 | (1.578)", "0.00 | 0.00 | 0.000 | 0.880", "0.25 | 0.81 | 0.055 | 0.517", "0.50 | 1.63 | 0.219 | 0.241", "0.75 | 2.44 | 0.486 | 0.063", "1.00 | 3.25 | 0.826 | 0.000", "1.38 | 4.48 | (1.145) | 0.162", "1.72 | 5.58 | – | 0.626", "2.05 | 6.65 | – | 1.426", "2.37 | 7.71 | – | 2.628"]}, "host_crystal": {"primitive_cell_Å": ["0.0000 5.0511 0.0000", "-0.0077 0.0000 5.0781", "5.2654 0.0000 -0.0080"], "supercell_matrix": [[-2, 1, -1], [1, -2, -1], [-1, -2, 1]], "nearest_image_Å": 12.5, "means_over_directions_in_r²SCAN": {"optical_permittivity": 4.88, "static_permittivity": 23.6, "mean_longitudinal_optical_phonon_meV": 83}, "masses_of_one_band_and_valley_in_HSE06": {"electron": {"density_of_states": 1.8, "harmonic_mean": 1.8}, "hole": {"density_of_states": 2.5, "harmonic_mean": 1.7}}}, "notes_on_the_results": {"notes_with_values_in_HSE06_unless_they_name_another_method": ["The search for starts, in HSE06 or r²SCAN, met a state well under its own lowest Cu_Hf(0), at this charge or another, in which the host had rearranged further or another defect had formed. That state wasn't taken as a start.", "In the search for starts Cu_Hf(0) had another spin within 0.1 eV, so its spin is undecided.", "At the other charge's structure Cu_Hf(-1) has a lower electronic state than the one whose values are given: by 0.05 eV in HISS (net spin 2 μB).", "In HISS a second electron changes its orbital between the two states, so a real capture probably passes through an excited state."]}, "run_times": ["HSE06 relaxation and search for lower electronic states in our DFT code, 3 runs (144 atoms): 41 to 48 s each on one H100.", "HSE06 in our DFT code: both charges' relaxations, the points of both curves, and the searches for lower electronic states (144 atoms): 283 s on one H100.", "HSE06 relaxation of the perfect supercell, and band edges in the primitive cell, in our DFT code (144 atoms): 24 s on one H200.", "HSE06 electron–phonon couplings with the band edges in our DFT code (144 atoms): 193 s on one H100.", "DD-r²SCAN in our DFT code: both charges' relaxations, the points of both curves, and the searches for lower electronic states (144 atoms): 373 s on one H100.", "DD-r²SCAN relaxation of the perfect supercell, and band edges in the primitive cell, in our DFT code (144 atoms): 24 s on one H200.", "HISS in our DFT code: both charges' relaxations, the points of both curves, and the searches for lower electronic states (144 atoms): 431 s on one H100.", "HISS relaxation of the perfect supercell, and band edges in the primitive cell, in our DFT code (144 atoms): 34 s on one H200.", "r²SCAN in our DFT code: both charges' relaxations, the points of both curves, and the searches for lower electronic states (144 atoms): 1,403 s on 32 vCPUs (AMD EPYC).", "r²SCAN relaxation of the perfect supercell, and band edges in the primitive cell, in our DFT code (144 atoms): 17 s on 32 vCPUs (AMD EPYC)."]}